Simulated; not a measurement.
{"material": "monolayer MoSSe (Se side down) on Nb(110)", "family": "contacts to monolayer semiconductors", "design": {"channel": "Se-down-MoSSe", "contact": "Nb", "face": null}, "system": "monolayer MoSSe (Se side down) on Nb(110)", "channel": "MoSSe (Se side down)", "contact": "Nb", "contact_structure": "bcc", "contact_face": "(110)", "method": "One unstrained sheet on a slab of the contact, relaxed in r²SCAN+rVV10 by our DFT code, with 0.1 eV of Gaussian smearing, from a structure that the learned potential PET-MAD had chosen and relaxed. The free sheet's HSE06 band edges, with spin–orbit shifts from r²SCAN in VASP, are placed by the electrostatic potential at the sheet's innermost atoms. The values are the cells' weighted mean.", "check_against_measurements": {"summary": "Against published spectra of 18 monolayers on clean conductors (such as those of Bruix et al.), hole barriers were 0.20 eV off (root mean square, and 0.64 at worst), and the change from one channel to another 0.13 eV off, while three monolayer transistors' electron barriers (Xing et al. and Liu et al.) were 0.16 to 0.63 eV under the calculated ones. The change from one contact to another is much less sure: in those spectra it was 0.23 eV off, no better than predicting no change (0.20), and in devices, mostly of thicker flakes that were calculated as one sheet, it was 0.34 eV off against 0.42, a gain that rests on one laboratory's series, with only 5 of 14 large calculated changes measured at half their size or more. One more measured contact gave no result, as its relaxation didn't settle. A later comparison, with one spectrum each of MoSSe, WSSe, PtTe₂, phosphorene, arsenene and PbI₂ (such as that of Sakano et al.), was worse: their hole barriers were 0.38 eV off (0.73 for phosphorene), and a change of channel 0.41 eV, against 0.73 for predicting none. Beyond those, only the dichalcogenides of Mo and W, PtSe₂, InSe and GaSe were compared. The other properties, the metallic compounds and most of the other contacts weren't.", "properties": {"electron barrier": {"bar": "missed, with an error of 0.23 eV in a change of contact in spectra, against 0.20 for predicting no change, though it met the bar in devices and, over all the spectra, for a change of channel", "least_change_taken_as_resolved": "0.45 eV"}, "hole barrier": {"bar": "missed, with an error of 0.23 eV in a change of contact in spectra, against 0.20 for predicting no change, though it met the bar in devices and, over all the spectra, for a change of channel", "least_change_taken_as_resolved": "0.45 eV"}}, "failed": {"a barrier's change between two contacts, against spectra": "an error in a change of 0.23 eV, against a bar of 0.40 and 0.20 for predicting no change, though it beat that against devices"}}, "limits": "This is an ideal, clean and static contact to an undoped sheet, unlike a metal that is evaporated straight onto one. The free sheet's edges are moved rigidly, which leaves out the contact's screening of the gap and the mixing of their states. Barriers read from transistors can be far lower. Only pure Fe, Co and Ni have spin, and no charge density wave is looked for, though a contact's free top layer can relax into one. The sheet can shift one thin slab's work function by up to about 0.3 eV.", "notes": ["its edges are moved with the potential at its middle, so once carriers enter a band that lies on one side, the barriers can be off by about 0.3 eV"], "caution": "Some of these results are doubtful; see the notes after them.", "definitions": "The electron barrier is the sheet's conduction edge less the Fermi level, and the hole barrier the Fermi level less its valence edge. The spacing is between the two facing planes of atoms. The work of separation parts the two without letting either relax.", "free_sheet": {"structure": "Janus 2H", "lattice_A": [3.237, 3.237], "ionisation_energy_eV": 5.588, "electron_affinity_eV": 3.641}, "values": {"electron_barrier_eV": 0.877, "hole_barrier_eV": 1.07, "work_function_of_slab_underside_eV": 4.72, "vacuum_level_change_on_adding_sheet_eV": 0.45, "rigid_work_of_separation_J_per_m2": 1.702, "spacing_between_outer_planes_A": 2.396}, "cells": [{"contact_thickness": "4 planes", "contact_strains": [0.0026, -0.0177], "area_A2": 45.36, "weight": 0.5, "values": {"electron_barrier_eV": 0.879, "hole_barrier_eV": 1.069, "work_function_of_slab_underside_eV": 4.718, "vacuum_level_change_on_adding_sheet_eV": 0.452, "rigid_work_of_separation_J_per_m2": 1.71, "spacing_between_outer_planes_A": 2.396}, "largest_force_eV_per_A": 0.017, "structure_from_learned_potential": {"cell_A": [[0.0, 5.606, 0.0], [-8.092, -2.803, 0.0], [0.0, 0.0, 26.717]], "symbols": ["Mo", "S", "Se", "Mo", "S", "Se", "Mo", "S", "Se", "Mo", "S", "Se", "Mo", "S", "Se", "Nb", "Nb", "Nb", "Nb", "Nb", "Nb", "Nb", "Nb", "Nb", "Nb", "Nb", "Nb", "Nb", "Nb", "Nb", "Nb", "Nb", "Nb", "Nb", "Nb", "Nb", "Nb", "Nb", "Nb"], "positions_A": [[-11.194, 3.18, 18.196], [-11.208, 5.05, 19.717], [-11.137, 5.041, 16.498], [-7.925, 3.176, 18.161], [-7.902, 5.019, 19.707], [-7.956, 5.066, 16.469], [-9.541, 5.975, 18.224], [-9.54, 7.88, 19.706], [-9.588, 7.806, 16.457], [-4.707, 3.173, 18.149], [-4.726, 5.026, 19.67], [-4.668, 5.066, 16.302], [-6.32, 5.969, 18.159], [-6.316, 7.841, 19.647], [-6.31, 7.844, 16.215], [-5.378, 0.907, 14.058], [-2.717, 1.894, 13.965], [0.014, 2.783, 13.951], [-5.384, -1.888, 14.024], [-2.682, -0.929, 14.065], [-0.007, 0.008, 14.162], [-6.743, 1.869, 11.674], [-4.046, 2.803, 11.674], [-1.349, 3.737, 11.674], [-6.743, -0.934, 11.674], [-4.046, 0.0, 11.674], [-1.349, 0.934, 11.674], [0.0, 0.0, 9.269], [-5.394, -1.869, 9.269], [-2.697, -0.934, 9.269], [0.0, 2.803, 9.269], [-5.394, 0.934, 9.269], [-2.697, 1.869, 9.269], [-1.349, 0.934, 7.0], [-6.743, -0.934, 7.0], [-4.046, 0.0, 7.0], [-1.349, 3.737, 7.0], [-6.743, 1.869, 7.0], [-4.046, 2.803, 7.0]]}, "structure_after_dft": {"cell_A": [[0.0, 5.606, 0.0], [-8.092, -2.803, 0.0], [0.0, 0.0, 26.717]], "symbols": ["Mo", "S", "Se", "Mo", "S", "Se", "Mo", "S", "Se", "Mo", "S", "Se", "Mo", "S", "Se", "Nb", "Nb", "Nb", "Nb", "Nb", "Nb", "Nb", "Nb", "Nb", "Nb", "Nb", "Nb", "Nb", "Nb", "Nb", "Nb", "Nb", "Nb", "Nb", "Nb", "Nb", "Nb", "Nb", "Nb"], "positions_A": [[-11.232, 3.158, 18.195], [-11.243, 5.032, 19.712], [-11.177, 5.031, 16.513], [-7.977, 3.18, 18.148], [-7.953, 5.019, 19.707], [-8.011, 5.063, 16.475], [-9.581, 5.976, 18.234], [-9.584, 7.872, 19.704], [-9.627, 7.811, 16.448], [-4.74, 3.168, 18.155], [-4.771, 5.02, 19.676], [-4.718, 5.039, 16.341], [-6.376, 5.959, 18.164], [-6.363, 7.841, 19.643], [-6.326, 7.834, 16.262], [-5.369, 0.926, 14.047], [-2.724, 1.891, 13.947], [0.024, 2.792, 13.922], [-5.384, -1.87, 13.998], [-2.68, -0.921, 14.023], [-0.013, 0.019, 14.136], [-6.743, 1.869, 11.654], [-4.046, 2.803, 11.654], [-1.349, 3.737, 11.654], [-6.743, -0.934, 11.654], [-4.046, 0.0, 11.654], [-1.349, 0.934, 11.654], [0.0, 0.0, 9.304], [-5.394, -1.869, 9.304], [-2.697, -0.934, 9.304], [0.0, 2.803, 9.304], [-5.394, 0.934, 9.304], [-2.697, 1.869, 9.304], [-1.349, 0.934, 7.024], [-6.743, -0.934, 7.024], [-4.046, 0.0, 7.024], [-1.349, 3.737, 7.024], [-6.743, 1.869, 7.024], [-4.046, 2.803, 7.024]]}}, {"contact_thickness": "5 planes", "contact_strains": [0.0026, -0.0177], "area_A2": 45.36, "weight": 0.5, "values": {"electron_barrier_eV": 0.876, "hole_barrier_eV": 1.072, "work_function_of_slab_underside_eV": 4.721, "vacuum_level_change_on_adding_sheet_eV": 0.447, "rigid_work_of_separation_J_per_m2": 1.695, "spacing_between_outer_planes_A": 2.397}, "largest_force_eV_per_A": 0.018, "structure_from_learned_potential": {"cell_A": [[0.0, 5.606, 0.0], [-8.092, -2.803, 0.0], [0.0, 0.0, 29.093]], "symbols": ["Mo", "S", "Se", "Mo", "S", "Se", "Mo", "S", "Se", "Mo", "S", "Se", "Mo", "S", "Se", "Nb", "Nb", "Nb", "Nb", "Nb", "Nb", "Nb", "Nb", "Nb", "Nb", "Nb", "Nb", "Nb", "Nb", "Nb", "Nb", "Nb", "Nb", "Nb", "Nb", "Nb", "Nb", "Nb", "Nb", "Nb", "Nb", "Nb", "Nb", "Nb", "Nb"], "positions_A": [[-11.196, 3.176, 20.573], [-11.209, 5.046, 22.093], [-11.139, 5.038, 18.874], [-7.926, 3.172, 20.538], [-7.903, 5.015, 22.084], [-7.957, 5.062, 18.845], [-9.543, 5.97, 20.6], [-9.542, 7.877, 22.082], [-9.59, 7.803, 18.835], [-4.708, 3.17, 20.526], [-4.728, 5.022, 22.046], [-4.67, 5.063, 18.681], [-6.322, 5.965, 20.536], [-6.317, 7.837, 22.023], [-6.312, 7.841, 18.593], [-5.378, 0.906, 16.432], [-2.717, 1.892, 16.337], [0.014, 2.785, 16.323], [-5.385, -1.889, 16.398], [-2.681, -0.929, 16.439], [-0.007, 0.009, 16.539], [-6.743, 1.869, 14.062], [-4.046, 2.803, 14.062], [-1.349, 3.737, 14.062], [-6.743, -0.934, 14.062], [-4.046, 0.0, 14.062], [-1.349, 0.934, 14.062], [0.0, 0.0, 11.662], [-5.394, -1.869, 11.662], [-2.697, -0.934, 11.662], [0.0, 2.803, 11.662], [-5.394, 0.934, 11.662], [-2.697, 1.869, 11.662], [-1.349, 0.934, 9.262], [-6.743, -0.934, 9.262], [-4.046, 0.0, 9.262], [-1.349, 3.737, 9.262], [-6.743, 1.869, 9.262], [-4.046, 2.803, 9.262], [-2.697, 1.869, 7.0], [0.0, 2.803, 7.0], [-5.394, 0.934, 7.0], [-2.697, -0.934, 7.0], [0.0, 0.0, 7.0], [-5.394, -1.869, 7.0]]}, "structure_after_dft": {"cell_A": [[0.0, 5.606, 0.0], [-8.092, -2.803, 0.0], [0.0, 0.0, 29.093]], "symbols": ["Mo", "S", "Se", "Mo", "S", "Se", "Mo", "S", "Se", "Mo", "S", "Se", "Mo", "S", "Se", "Nb", "Nb", "Nb", "Nb", "Nb", "Nb", "Nb", "Nb", "Nb", "Nb", "Nb", "Nb", "Nb", "Nb", "Nb", "Nb", "Nb", "Nb", "Nb", "Nb", "Nb", "Nb", "Nb", "Nb", "Nb", "Nb", "Nb", "Nb", "Nb", "Nb"], "positions_A": [[-11.217, 3.175, 20.556], [-11.229, 5.043, 22.077], [-11.165, 5.044, 18.874], [-7.967, 3.19, 20.507], [-7.942, 5.029, 22.071], [-8.0, 5.073, 18.841], [-9.571, 5.985, 20.597], [-9.572, 7.881, 22.065], [-9.618, 7.823, 18.806], [-4.723, 3.176, 20.516], [-4.758, 5.034, 22.032], [-4.711, 5.054, 18.704], [-6.372, 5.975, 20.526], [-6.351, 7.855, 22.005], [-6.316, 7.848, 18.627], [-5.377, 0.927, 16.41], [-2.73, 1.89, 16.308], [0.021, 2.787, 16.287], [-5.386, -1.87, 16.365], [-2.677, -0.926, 16.374], [-0.014, 0.016, 16.498], [-6.743, 1.869, 14.026], [-4.046, 2.803, 14.026], [-1.349, 3.737, 14.026], [-6.743, -0.934, 14.026], [-4.046, 0.0, 14.026], [-1.349, 0.934, 14.026], [0.0, 0.0, 11.678], [-5.394, -1.869, 11.678], [-2.697, -0.934, 11.678], [0.0, 2.803, 11.678], [-5.394, 0.934, 11.678], [-2.697, 1.869, 11.678], [-1.349, 0.934, 9.319], [-6.743, -0.934, 9.319], [-4.046, 0.0, 9.319], [-1.349, 3.737, 9.319], [-6.743, 1.869, 9.319], [-4.046, 2.803, 9.319], [-2.697, 1.869, 7.048], [0.0, 2.803, 7.048], [-5.394, 0.934, 7.048], [-2.697, -0.934, 7.048], [0.0, 0.0, 7.048], [-5.394, -1.869, 7.048]]}}], "notes_on_the_results": {"notes": ["the sheet is polar, so its ionisation energy and affinity are those of the side that faces the contact; on the free sheet's far side the vacuum level differs from that side's by +0.74 eV, in r²SCAN", "the sheet is chemically bound, by over 1 J/m², so mixed states may lie in its gap, and the barriers only say where the free sheet's edges would lie"]}, "run_times": ["starting structure from the learned potential PET-MAD, 2 runs (39 to 45 atoms): 31 to 34 s each on 16 vCPUs (AMD EPYC).", "r²SCAN+rVV10 relaxation in our DFT code, 2 runs (39 to 45 atoms): 169 to 441 s each on 16 vCPUs (AMD EPYC, Intel Xeon).", "r²SCAN+rVV10 single point in our DFT code, 2 runs (39 to 45 atoms): 83 to 138 s each on 16 vCPUs (AMD EPYC).", "r²SCAN+rVV10 single points on the whole and its two parts in our DFT code, 2 runs (39 to 45 atoms): 181 to 220 s each on 16 vCPUs (Intel Xeon)."]}